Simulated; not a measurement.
{"formula": "RhPtBi6", "space_group": "C2/m", "property": "relaxed structure and formation energy", "method": {"name": "r²SCAN+rVV10", "program": "dft"}, "notes": ["A learned potential took the relaxation's first steps, and DFT finished it. No distortion of lower symmetry was looked for, except any that an order of spins or orbitals brings, so the crystal may be unstable against one.", "The hull is built from a list of measured and predicted phases of these elements, in the same method. Most of those were relaxed by a learned potential and then loosely by DFT, which in a few left the potential's cell as it was.", "In our tests the cohesive energies of 22 transition metals missed by 0.4 eV per atom on average, and a compound carries its elements' errors in proportion.", "Without spin–orbit coupling, which lowers free atoms of Tl, Pb, Bi and Po, the cohesive energy is too high.", "The states at the Fermi level are averaged over about 0.1 eV.", "A label such as Bi1 counts that element's sites, in the structure's order.", "The formation energy is relative to fcc Rh, fcc Pt and rhombohedral Bi.", "Our list of phases has no other structure of this formula, so none was compared."], "values": {"formation_energy_eV_per_atom": -0.159, "energy_above_hull_meV_per_atom": 31, "cohesive_energy_eV_per_atom": 3.56, "band_gap_eV": 0.0, "states_at_fermi_level_per_eV_per_atom": 0.55, "unenhanced_sommerfeld_coefficient_mJ_per_K2_per_mol_of_atoms": 1.3, "density_g_per_cm3": 11.12, "volume_Å3_per_atom": 28.98, "magnetic_order": "none", "formation_energy_with_spin_orbit_eV_per_atom": -0.092, "band_gap_with_spin_orbit_eV": 0.0, "states_at_fermi_level_with_spin_orbit_per_eV_per_atom": 0.54, "dimensions_of_bonding": 3, "is_polar": false, "nearest_neighbours_Å": {"Rh–Bi": 2.71, "Pt–Bi": 2.76}, "neighbours": {"Rh": "6 Bi at 2.71 Å [octahedron, angles 85 to 95°]", "Pt": "6 Bi at 2.76 Å [octahedron, angles 84 to 96°]", "Bi1": "2 Pt at 2.76 Å (124° apart) and 2 Bi at 3.06 and 3.18 Å", "Bi2": "2 Rh at 2.71 Å (128° apart) and 2 Bi at 3.06 and 3.18 Å", "Bi3": "1 Rh at 2.71 Å, 1 Pt at 2.76 Å and 2 Bi at 3.06 and 3.17 Å", "Bi4": "1 Rh at 2.71 Å, 1 Pt at 2.76 Å and 2 Bi at 3.06 and 3.18 Å"}, "lowest_mixture_of_other_formulas": [{"formula": "PtBi2", "space_group": "Pbca", "share_of_atoms": 0.375, "formation_energy_eV_per_atom": -0.274, "structure_is_from": "the Materials Project"}, {"formula": "RhBi2", "space_group": "P2_1/c", "share_of_atoms": 0.375, "formation_energy_eV_per_atom": -0.232, "structure_is_from": "the Materials Project"}, {"formula": "Bi", "share_of_atoms": 0.25}], "energy_above_that_mixture_meV_per_atom": 31}, "structure": {"cell": {"a": 13.79, "b": 9.754, "c": 9.75, "beta": 135}, "sites": [["Rh", "4e", 0.25, 0.25, 0], ["Pt", "4f", 0.25, 0.25, 0.5], ["Bi", "4i", 0.1563, 0, 0.3121], ["Bi", "4i", 0.1697, 0, 0.012], ["Bi", "8j", 0.0031, 0.343, 0.8403], ["Bi", "8j", 0.1569, 0.1629, 0.6599]], "relaxed_in": "r²SCAN+rVV10", "before_relaxation": {"source": "a calculated one from the Alexandria database", "space_group": "C2/m", "cell": {"a": 13.953, "b": 9.879, "c": 9.872, "beta": 134.93}, "sites": [["Rh", "4e", 0.25, 0.25, 0], ["Pt", "4f", 0.25, 0.25, 0.5], ["Bi", "4i", 0.1556, 0, 0.312], ["Bi", "4i", 0.1688, 0, 0.0102], ["Bi", "8j", 0.0031, 0.3422, 0.8411], ["Bi", "8j", 0.1577, 0.1622, 0.6609]]}}, "notes_on_the_results": {"notes": ["The values with spin–orbit coupling rest on a further run, with no atom moved. All the others leave it out. In our tests on four compounds of Pb, formation energies lay 0.12 eV per atom below measured enthalpies on average without the coupling, and 0.03 below with it. The coupling's change in the states at the Fermi level is only rough, above all near a band's edge, since its tetrahedra aren't corrected for the bands' curvature.", "The relaxed crystal is itself among the listed phases, one from Alexandria.", "No lower state came from starting with parallel or opposed spins."], "on_the_method": {"known_error": "On compounds with a large volume per atom in our tests, it missed measured formation enthalpies by 0.06 eV per atom and volumes by 1.7% on average. Its competing phases and elements may have used any of our builds. Put on one zero, their energies agreed within 0.13 meV per atom in nine of ten, but about one magnetic run in fifty ended in another state."}}, "run_times": {"relaxation_and_ground_state": ["The learned potential PET-MAD, first guess at the structure, which DFT may not use (16 atoms): 24 s on 4 vCPUs (Intel Xeon).", "r²SCAN+rVV10 single point, 12 runs: from 6 s (16 atoms, 72 k-points, light settings) to 38 s (32 atoms, 50 k-points, spin-polarised, light settings) on 16 vCPUs, summing to 3.8 min.", "r²SCAN+rVV10 relaxation (16 atoms, 105 k-points, 5 steps): 20 s on 16 vCPUs (AMD EPYC).", "r²SCAN+rVV10 single point with band energies (16 atoms, 105 k-points, bands at 171 k-points): 40 s on 16 vCPUs (Intel Xeon).", "r²SCAN+rVV10 single point with density of states (16 atoms, 45 k-points, 360-point k-mesh for the density of states): 16 s on 16 vCPUs (AMD EPYC).", "r²SCAN+rVV10+SOC single point with density of states (16 atoms, 45 k-points, 360-point k-mesh for the density of states): 56 s on 16 vCPUs (AMD EPYC).", "Together these used 98 vCPU-minutes."]}}